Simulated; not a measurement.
{"formula": "HgNpCl3", "space_group": "P-1", "property": "magnetic ground state among collinear orders", "method": {"name": "r²SCAN+rVV10", "program": "dft", "known_error": "On compounds of Ce, Yb and the actinides in our tests, it told rightly whether a magnet has a net moment or is an antiferromagnet in 29 of 41, and gave moments to 30 of 43 that have no magnetic order."}, "notes": ["The moments are spins alone, and a site's is that within a sphere whose radius is about 0.4 of its atom's shortest bond.", "The values with spin–orbit coupling rest on a further run, with no atom moved and the spins started along c. All the others leave it out. A small change in an actinide's spin doesn't show that the coupling matters little.", "A partly filled 5f shell has several states in r²SCAN, and a calculation can end in one that is up to 0.1 eV per atom above the lowest, with another gap and another ranking of the magnetic orders.", "The moments on neptunium are the spins alone, without the orbital moment, which opposes the spin and is usually as large or larger. The real moments on neptunium, and their order, may be quite different, or they may vanish.", "r²SCAN puts the filled 5f levels of neptunium too high and the empty ones too low, so the real gap may be much wider than r²SCAN's, as it was by 1.5 to 2 eV in our tests of three dioxides.", "With spin–orbit coupling a gap in r²SCAN+rVV10 is usually too narrow, so it needn't be nearer the real one than the gap without."], "caution": "Some of these results are doubtful; see the notes after them.", "values": {"magnetic_order": "antiferromagnetic", "kind_of_order_is_decided_in_this_method": true, "net_moment_μB_per_formula_unit": 0.0, "site_moments_μB": {"Np": [3.65, -3.65]}, "with_spin_orbit": {"sizes_of_spin_moments_μB": {"Np": 3.52}}, "without_it_on_the_same_k_points": {"sizes_of_spin_moments_μB": {"Np": 3.65}}, "list_of_orders": [{"order": "the ground state's order (spins opposed in none of the Np–Np pairs at 4.22 Å, all at 4.32 Å, all at 4.34 Å and none at 7.01 Å)", "energy_meV_per_magnetic_atom": -4.1}, {"order": "spins opposed in none of the Np–Np pairs at 4.22 Å, all at 4.32 Å, all at 4.34 Å and all at 7.01 Å", "energy_meV_per_magnetic_atom": -3.9}, {"order": "spins opposed in all of the Np–Np pairs at 4.22 Å, all at 4.32 Å, all at 4.34 Å and 1/3 at 7.01 Å", "energy_meV_per_magnetic_atom": -3.7}, {"order": "spins opposed in all of the Np–Np pairs at 4.22 Å, all at 4.32 Å, all at 4.34 Å and 2/3 at 7.01 Å", "energy_meV_per_magnetic_atom": -3.7}, {"order": "parallel spins", "energy_meV_per_magnetic_atom": 0}]}, "structure": {"cell": {"a": 6.952, "b": 7.214, "c": 7.909, "alpha": 86.68, "beta": 124.12, "gamma": 112.12}, "sites": [["Hg", "2i", 0.2435, 0.4814, 0.0115], ["Np", "2i", 0.1497, 0.8113, 0.4644], ["Cl", "2i", 0.2315, 0.4616, 0.4992], ["Cl", "2i", 0.2319, 0.0504, 0.7727], ["Cl", "2i", 0.321, 0.0339, 0.249]], "relaxed_in": "r²SCAN+rVV10", "starting_structure": "a calculated one from the Alexandria database"}, "ground_state": {"method": "r²SCAN+rVV10", "program": "dft", "energy_above_hull_meV_per_atom": 161}, "notes_on_the_results": {"notes": ["By their coarse meshes of k-points, the list's energies can be several meV off.", "The crystal's relaxation moved far from the starting structure.", "The crystal's strongest bonds, judged by their lengths, formed layers before its relaxation, and now form a three-dimensional network.", "Spins are parallel out to 4.22 Å, and opposed in all of the Np–Np pairs at 4.31 Å and in all at 4.34 Å. The spins form alternating (1 1 −1) layers, 3.9 Å apart.", "This is the lowest state found from 21 collinear starts. The list's distances and energies, per Np, are from rougher runs with fewer k-points, on the structure relaxed from parallel spins. With the two compared states relaxed and with the full k-points, this state lies 1.3 meV per Np below parallel spins. The list leaves out further states, from −3.1 up."]}}